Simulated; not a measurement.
{"formula": "MgZrRhZn", "space_group": "F-43m", "property": "Bader charges", "method": {"name": "r²SCAN, with Bader's analysis of the density", "program": "our DFT code", "known_error": "In our tests on over 100 crystals, our DFT code's and VASP's mean charges of an element differed by 0.01 e in the median, and by about 0.3 e at most, in perchlorates, where our DFT code's match a calculation with all the electrons."}, "notes": ["A Bader charge is not an oxidation state: in a salt it's usually smaller, and in an alloy it also counts how the atoms share the space.", "Our own script averages the atoms' charges, and gives any maximum of the density on a bond between two like atoms of a non-metal or metalloid to those atoms.", "Electrons between the atoms, as in an electride, count as an atom's unless the density has a maximum there."], "values": {"mean_charges_e": {"Mg": 1.57, "Zr": 1.46, "Rh": -2.12, "Zn": -0.91}, "mean_basin_volumes_Å3": {"Mg": 5.6, "Zr": 14.6, "Rh": 27.3, "Zn": 19.8}}, "structure": {"cell": {"a": 6.458}, "sites": [["Mg", "4a", 0, 0, 0], ["Zr", "4b", 0.5, 0.5, 0.5], ["Rh", "4c", 0.25, 0.25, 0.25], ["Zn", "4d", 0.75, 0.75, 0.75]], "relaxed_in": "r²SCAN", "starting_structure": "a calculated one from the Alexandria database"}, "ground_state": {"method": "r²SCAN", "program": "our DFT code", "energy_above_hull_meV_per_atom": 70, "magnetic_order": "none"}, "run_times": {"this_property": ["Our DFT code, r²SCAN single point with Bader charges (4 atoms, 15×15×15 k-mesh): 14 s on 4 vCPUs (AMD EPYC)."]}}